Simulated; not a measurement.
{"formula": "Mg8Rh4B", "space_group": "Fd-3m", "property": "pair of antisites", "of": {"defect": "Mg and Rh on each other's sites", "charge": 0}, "method": {"name": "r²SCAN supercell, relaxed in a fixed cell", "program": "dft", "known_error": "It wasn't checked against measurement; in our tests larger cells changed it by up to 0.52 eV, and may change it by more where the two atoms aren't neighbours or leave their sites."}, "notes": ["Two nearby atoms of unlike elements, from among B, Mg and Rh, were exchanged in a supercell of 104 atoms that repeats every 12.1 Å, and all atoms were relaxed in the fixed cell.", "An element's sites are numbered in the order in which the structure lists them."], "structure": {"origin_choice": 2, "cell": {"a": 12.148}, "sites": [["Mg", "16c", 0, 0, 0], ["Mg", "48f", 0.4241, 0.125, 0.125], ["Rh", "32e", 0.2205, 0.2205, 0.2205], ["B", "8a", 0.125, 0.125, 0.125]], "relaxed_in": "r²SCAN", "starting_structure": "a calculated one from the Materials Project"}, "values": {"energy_to_exchange_two_nearby_atoms_eV": 2.19}, "ground_state": {"method": "r²SCAN", "program": "dft", "energy_above_hull_meV_per_atom": 0, "magnetic_order": "none"}, "notes_on_the_results": {"notes": ["The cheapest pair that stays exchanged is Mg1–Rh (2.73 Å), whose exchange takes 2.19 eV.", "The mean distance to the atoms that were nearest to each site goes from 2.70 to 2.70 Å with Rh on Mg1's site (1 Mg, 5 Rh and 2 B, which end at 2.10 to 2.91 Å) and from 2.01 to 2.26 Å with Mg on Rh's site (1 B). Those atoms are each site's nearest before the swap, and needn't be so afterwards. The distances that shorten by 0.4 Å or more, to under 3.6 Å, are 1 B–Rh from 2.63 to 2.10 Å, 1 Mg–Rh from 3.28 to 2.82 Å, 1 B–Mg from 3.63 to 2.74 Å and 1 B–Mg from 3.63 to 3.22 Å. One B atom moves by 0.7 Å.", "A learned potential (PET-OMat) gave DFT its first guesses, and found no other low minimum by pushing the atoms around this pair, leaving aside any in which it goes back. Also relaxed: Mg2–Rh (2.97 Å), 0.52 eV higher; Mg2–Rh (2.71 Å), 0.61 eV higher; B–Mg1 (2.63 Å), 1.94 eV higher; B–Mg1 (6.62 Å), 2.16 eV higher. Part of that comparison is only on the relaxation's coarser k-points. B–Rh (2.01 Å) doesn't count, since on relaxing one of the two atoms goes back to its own site. Further pairs were relaxed only with that potential, which puts B–Mg2 (3.63 Å) and B–Rh (4.97 Å) higher, though it can misrank them."]}, "run_times": {"this_property": ["The learned potential PET-OMat, relaxations of a supercell with an antisite pair, 2 runs (104 atoms): 39 s (6 defect positions) and 69 s (2 defect positions) on 16 vCPUs (Intel Xeon).", "r²SCAN relaxation in a fixed cell, 8 runs (104 atoms, 3×3×3 k-mesh): from 2.5 min (4 steps) to 4.4 min (14 steps) on 16 vCPUs (AMD EPYC), summing to 25 min.", "r²SCAN single point, 15 runs: from 13 s (26 atoms, 500 k-points) to 6.9 min (104 atoms, 5×5×5 k-mesh) on 16 vCPUs (AMD EPYC), summing to 64 min.", "r²SCAN single point (26 atoms, 108 k-points): 19 s on 4 vCPUs (AMD EPYC).", "Together these used 24 vCPU-hours.", "Its runs, timed or not, include those on the perfect crystal."]}}